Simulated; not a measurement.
{"material": "amorphous Ga₀.₈Hf₀.₂O₁.₃₇N₀.₁₅ on Si", "family": "amorphous insulators on silicon, germanium and other cubic channels", "design": {"channel": "Si", "host": "Ga", "guest": "Hf", "share": 0.2, "nitrogen": 0.1}, "what": "one cell of amorphous Ga₀.₈Hf₀.₂O₁.₃₇N₀.₁₅", "formula": "Ga37Hf9N7O63", "method": "Quenched from the melt with the learned potential PET-MAD, which also gave the vibrations, and relaxed with its cell in r²SCAN (our DFT code). The gap with vibrations is from one snapshot, so its difference from the gap at rest is noisy. A gap is at Γ. It passes over one filled level for every 20 anions, and up to as many empty ones that are spread over fewer than ten atoms. The optical permittivity is from r²SCAN in VASP.", "check_against_measurements": {"summary": "This method failed its check, against internal photoemission from one group on 12 channels and photoemission from seven groups on silicon. Between channels, a change in the insulator's conduction edge over the channel's valence edge was 0.68 eV off (root mean square), where 0.5 was allowed and predicting no change gives 0.70. A change of insulator was 0.69 eV off for electrons, against 0.64, and 0.87 for holes, against 0.92. Without silica, both were about twice as far off as predicting no change. Against internal photoemission, the conduction edges of insulators other than silica lay 0.5 eV too low on silicon, on average, and 0.5 eV too high on germanium. Barriers for holes were 0.7 eV too high on average, and Al₂O₃'s and HfO₂'s on silicon 0.9 to 2.3 eV too high. Nine of the alloy channels weren't compared, SiGe among them. The channel's gap, which the barrier for electrons subtracts, is unchecked, as are the density, the permittivity and the bonds.", "properties": {}}, "caveats": ["By our own rule, a cell is partly crystallised if its cations' strongest Bragg peak is over half a perfect crystal's. Glassy ones have 0.15 to 0.4 of it, and some lie between.", "The hybrid's gaps of these glasses can miss those of real films by about 2 eV either way. Silica's is 9.9 eV against a measured 8.9 (Afanas'ev and Stesmans, 2000)."], "quench_ps": 14.4, "partly_crystallised": false, "density_g_cm3": 6.157, "optical_permittivity_zz": 3.881, "gap_ev": {"r2scan": 2.99, "hse06": 4.047, "dielectric_dependent_pbe0": 4.853, "dielectric_dependent_pbe0_with_vibrations": 4.612}, "cations": {"Ga": {"anions_around": 4.541, "median_bond_angstrom": 1.909}, "Hf": {"anions_around": 6.333, "median_bond_angstrom": 2.131}}, "largest_force_left_ev_angstrom": 0.047, "structure_from_learned_potential": {"lattice_angstrom": [[11.27, 0.0, 0.0], [0.0, 11.27, 0.0], [0.0, 0.0, 11.27]], "sites_fractional": [["O", 0.5884, 0.0615, 0.0338], ["N", 0.7397, 0.1181, 0.8638], ["O", 0.1584, 0.3327, 0.5187], ["O", 0.3949, 0.4911, 0.0711], ["Ga", 0.1589, 0.1925, 0.4329], ["O", 0.611, 0.4214, 0.1951], ["O", 0.6807, 0.3945, 0.8845], ["Ga", 0.0509, 0.9555, 0.4806], ["Ga", 0.9514, 0.4689, 0.0211], ["Ga", 0.3994, 0.901, 0.7513], ["O", 0.4812, 0.2173, 0.4985], ["Ga", 0.6833, 0.2886, 0.2726], ["Ga", 0.3652, 0.3258, 0.0649], ["O", 0.752, 0.1822, 0.6153], ["Ga", 0.2003, 0.67, 0.3465], ["O", 0.6724, 0.3527, 0.4346], ["Ga", 0.227, 0.5282, 0.1034], ["Ga", 0.6186, 0.7742, 0.8076], ["Ga", 0.2098, 0.8092, 0.1465], ["Ga", 0.9771, 0.6271, 0.485], ["O", 0.2604, 0.5371, 0.2634], ["O", 0.1122, 0.087, 0.5674], ["O", 0.377, 0.7178, 0.62], ["O", 0.828, 0.41, 0.6673], ["Ga", 0.1982, 0.4846, 0.5769], ["Ga", 0.1213, 0.273, 0.674], ["O", 0.0384, 0.8396, 0.5967], ["N", 0.6951, 0.9095, 0.5195], ["O", 0.3142, 0.7783, 0.2833], ["O", 0.528, 0.7578, 0.4376], ["O", 0.3461, 0.4796, 0.6471], ["Ga", 0.358, 0.1303, 0.5728], ["O", 0.1843, 0.8818, 0.4276], ["Hf", 0.9124, 0.8118, 0.2273], ["Hf", 0.468, 0.693, 0.0307], ["N", 0.0547, 0.225, 0.3144], ["Ga", 0.8128, 0.9668, 0.8402], ["Ga", 0.0886, 0.2834, 0.1612], ["N", 0.2841, 0.2219, 0.7023], ["O", 0.7839, 0.0471, 0.1648], ["O", 0.9419, 0.614, 0.8694], ["O", 0.1163, 0.8431, 0.0158], ["O", 0.5113, 0.6395, 0.203], ["O", 0.7222, 0.8373, 0.2664], ["O", 0.8301, 0.2388, 0.3194], ["Ga", 0.5352, 0.921, 0.4956], ["Hf", 0.0684, 0.9949, 0.7485], ["O", 0.9829, 0.4119, 0.1768], ["O", 0.2336, 0.9744, 0.1694], ["O", 0.9944, 0.1898, 0.7377], ["N", 0.303, 0.1151, 0.403], ["Hf", 0.0735, 0.0177, 0.0421], ["Ga", 0.4787, 0.78, 0.2808], ["Ga", 0.9067, 0.7829, 0.7048], ["Hf", 0.1036, 0.702, 0.9096], ["O", 0.9125, 0.632, 0.6363], ["Hf", 0.6152, 0.9836, 0.1915], ["O", 0.4219, 0.9798, 0.5947], ["O", 0.5863, 0.1498, 0.275], ["O", 0.533, 0.23, 0.7333], ["O", 0.3873, 0.2647, 0.9216], ["Ga", 0.9465, 0.5005, 0.748], ["Ga", 0.6936, 0.4228, 0.0465], ["O", 0.203, 0.6602, 0.768], ["Ga", 0.8031, 0.6844, 0.9569], ["O", 0.7493, 0.2806, 0.1006], ["O", 0.9272, 0.3769, 0.8839], ["O", 0.5728, 0.9244, 0.7664], ["N", 0.784, 0.8014, 0.8259], ["O", 0.6915, 0.6147, 0.4821], ["O", 0.806, 0.5401, 0.0507], ["O", 0.2797, 0.6892, 0.0455], ["O", 0.9115, 0.0213, 0.4246], ["O", 0.3982, 0.3034, 0.2265], ["Ga", 0.7406, 0.1376, 0.0319], ["Ga", 0.6066, 0.4943, 0.7844], ["Ga", 0.7978, 0.0338, 0.552], ["Ga", 0.4399, 0.1887, 0.3393], ["O", 0.2338, 0.9032, 0.7151], ["O", 0.4396, 0.5107, 0.425], ["Ga", 0.2868, 0.9632, 0.3275], ["Ga", 0.9446, 0.3564, 0.3325], ["O", 0.0928, 0.5548, 0.0176], ["Ga", 0.9201, 0.1073, 0.2666], ["O", 0.5049, 0.8445, 0.1189], ["Ga", 0.4044, 0.3444, 0.7542], ["O", 0.9944, 0.9652, 0.2075], ["O", 0.0286, 0.8252, 0.808], ["O", 0.8846, 0.7652, 0.0686], ["Ga", 0.3011, 0.1436, 0.8518], ["Hf", 0.4487, 0.4818, 0.2572], ["O", 0.205, 0.3535, 0.0773], ["Ga", 0.2002, 0.7668, 0.6162], ["O", 0.4762, 0.9505, 0.3302], ["N", 0.1492, 0.6297, 0.5021], ["Hf", 0.5152, 0.6068, 0.5457], ["O", 0.4107, 0.0293, 0.8594], ["O", 0.4276, 0.7546, 0.8542], ["O", 0.1646, 0.072, 0.8925], ["O", 0.5964, 0.4395, 0.626], ["Ga", 0.7591, 0.4666, 0.5184], ["O", 0.9993, 0.1697, 0.0899], ["O", 0.5968, 0.6437, 0.7122], ["O", 0.9109, 0.4776, 0.4361], ["Ga", 0.5678, 0.0844, 0.8434], ["Ga", 0.7284, 0.7731, 0.4265], ["Ga", 0.6114, 0.2728, 0.5796], ["O", 0.0871, 0.7309, 0.2392], ["O", 0.9563, 0.0062, 0.9103], ["O", 0.4475, 0.4923, 0.8372], ["Hf", 0.8357, 0.2608, 0.7756], ["O", 0.8937, 0.7365, 0.3963], ["O", 0.0938, 0.4387, 0.7041], ["O", 0.8868, 0.9757, 0.6853], ["O", 0.6282, 0.6692, 0.9525], ["Ga", 0.3634, 0.6195, 0.7608]]}, "structure_after_r2scan": {"lattice_angstrom": [[11.536, 0.068, -0.115], [0.068, 11.051, 0.13], [-0.115, 0.13, 11.2]], "sites_fractional": [["O", 0.5924, 0.0659, 0.0309], ["N", 0.7411, 0.1173, 0.8629], ["O", 0.155, 0.3377, 0.513], ["O", 0.3946, 0.4882, 0.0717], ["Ga", 0.1625, 0.1976, 0.4276], ["O", 0.6157, 0.4287, 0.1955], ["O", 0.6822, 0.3959, 0.8874], ["Ga", 0.0478, 0.9612, 0.4786], ["Ga", 0.9539, 0.4759, 0.0147], ["Ga", 0.3984, 0.8985, 0.7536], ["O", 0.4905, 0.1989, 0.4998], ["Ga", 0.6862, 0.2892, 0.2746], ["Ga", 0.3665, 0.3203, 0.0662], ["O", 0.7506, 0.1824, 0.6161], ["Ga", 0.1995, 0.6618, 0.3457], ["O", 0.6705, 0.3527, 0.4353], ["Ga", 0.2334, 0.5255, 0.1045], ["Ga", 0.6277, 0.775, 0.8051], ["Ga", 0.2051, 0.8102, 0.1485], ["Ga", 0.9792, 0.6269, 0.4855], ["O", 0.2658, 0.533, 0.2658], ["O", 0.1069, 0.094, 0.5642], ["O", 0.3737, 0.713, 0.6141], ["O", 0.8268, 0.4112, 0.666], ["Ga", 0.194, 0.4853, 0.5832], ["Ga", 0.1214, 0.2657, 0.6664], ["O", 0.0391, 0.8439, 0.5973], ["N", 0.6926, 0.9112, 0.5176], ["O", 0.3087, 0.7826, 0.2904], ["O", 0.5253, 0.7603, 0.436], ["O", 0.3397, 0.4728, 0.6505], ["Ga", 0.3594, 0.1275, 0.5729], ["O", 0.1844, 0.887, 0.4391], ["Hf", 0.91, 0.819, 0.2301], ["Hf", 0.4664, 0.7007, 0.0285], ["N", 0.0525, 0.223, 0.3115], ["Ga", 0.817, 0.9669, 0.839], ["Ga", 0.086, 0.2847, 0.1577], ["N", 0.2833, 0.2156, 0.6984], ["O", 0.7874, 0.0418, 0.1648], ["O", 0.9485, 0.611, 0.8758], ["O", 0.1095, 0.8419, 0.0176], ["O", 0.5008, 0.6421, 0.2045], ["O", 0.7207, 0.8373, 0.2668], ["O", 0.833, 0.2435, 0.3222], ["Ga", 0.5352, 0.9233, 0.4963], ["Hf", 0.0687, 0.9947, 0.7464], ["O", 0.9848, 0.4179, 0.1742], ["O", 0.2288, 0.9787, 0.1702], ["O", 0.9953, 0.1879, 0.7346], ["N", 0.3035, 0.1181, 0.4035], ["Hf", 0.0714, 0.0213, 0.0405], ["Ga", 0.4692, 0.785, 0.2804], ["Ga", 0.9092, 0.7854, 0.7021], ["Hf", 0.1107, 0.7008, 0.908], ["O", 0.9183, 0.6324, 0.6371], ["Hf", 0.6185, 0.9836, 0.1919], ["O", 0.4199, 0.9714, 0.5947], ["O", 0.5971, 0.1465, 0.2786], ["O", 0.5299, 0.2262, 0.7378], ["O", 0.3754, 0.2638, 0.9198], ["Ga", 0.9479, 0.498, 0.7495], ["Ga", 0.6966, 0.4265, 0.0482], ["O", 0.2032, 0.6576, 0.7658], ["Ga", 0.8052, 0.6892, 0.9588], ["O", 0.7479, 0.2796, 0.1047], ["O", 0.9266, 0.3745, 0.8835], ["O", 0.5723, 0.9251, 0.7698], ["N", 0.7888, 0.7993, 0.8215], ["O", 0.6907, 0.615, 0.4839], ["O", 0.8085, 0.5425, 0.0484], ["O", 0.2802, 0.6939, 0.0484], ["O", 0.9066, 0.0188, 0.4214], ["O", 0.4127, 0.2945, 0.2252], ["Ga", 0.7439, 0.1383, 0.0302], ["Ga", 0.6017, 0.4902, 0.7841], ["Ga", 0.7951, 0.0344, 0.5484], ["Ga", 0.4482, 0.1717, 0.3397], ["O", 0.233, 0.9056, 0.7143], ["O", 0.4448, 0.5059, 0.4265], ["Ga", 0.2803, 0.9648, 0.3307], ["Ga", 0.9471, 0.3595, 0.3296], ["O", 0.1011, 0.5497, 0.0166], ["Ga", 0.9193, 0.1104, 0.2652], ["O", 0.5003, 0.8518, 0.1208], ["Ga", 0.4003, 0.3398, 0.7559], ["O", 0.9992, 0.9692, 0.2105], ["O", 0.0279, 0.8239, 0.8082], ["O", 0.8771, 0.7754, 0.0724], ["Ga", 0.2996, 0.1355, 0.8508], ["Hf", 0.4542, 0.4772, 0.2585], ["O", 0.2111, 0.347, 0.0883], ["Ga", 0.2022, 0.7754, 0.6041], ["O", 0.4739, 0.961, 0.329], ["N", 0.1465, 0.6305, 0.5012], ["Hf", 0.5152, 0.6072, 0.545], ["O", 0.4117, 0.0236, 0.8642], ["O", 0.418, 0.7529, 0.8525], ["O", 0.1642, 0.0703, 0.8922], ["O", 0.5898, 0.4366, 0.6271], ["Ga", 0.7624, 0.4646, 0.5137], ["O", 0.995, 0.1756, 0.0833], ["O", 0.5952, 0.6452, 0.7129], ["O", 0.9104, 0.4791, 0.4343], ["Ga", 0.5681, 0.0824, 0.8481], ["Ga", 0.7287, 0.7729, 0.427], ["Ga", 0.6094, 0.2714, 0.5819], ["O", 0.0854, 0.7322, 0.2427], ["O", 0.9579, 0.0083, 0.9067], ["O", 0.4488, 0.4902, 0.8374], ["Hf", 0.8402, 0.2566, 0.774], ["O", 0.8918, 0.7395, 0.3991], ["O", 0.0905, 0.4326, 0.704], ["O", 0.8861, 0.9743, 0.682], ["O", 0.6268, 0.6847, 0.9574], ["Ga", 0.3595, 0.6165, 0.7583]]}, "run_times": ["r²SCAN and HSE06 on the channel's crystal in our DFT code (8 atoms): 26 s on 16 vCPUs (Intel Xeon).", "melt, quench and vibrations of the glass with PET-MAD, 6 runs (116 atoms): 2,248 to 2,426 s each on 4 vCPUs (AMD EPYC).", "r²SCAN relaxation of the glass in our DFT code, 6 runs (116 atoms): 146 to 1,427 s each on 16 vCPUs (AMD EPYC, Intel Xeon).", "levels of the glass in our DFT code, once with HSE06 and twice with dielectric-dependent PBE0, 6 runs (116 atoms): 472 to 779 s each on 16 vCPUs (AMD EPYC, Intel Xeon).", "melt and quench of the insulator on the channel with PET-MAD, 10 runs (242 atoms): 514 to 1,281 s each on 16 vCPUs (AMD EPYC, Intel Xeon).", "r²SCAN relaxation of the stack in our DFT code, 10 runs (242 atoms): 130 to 338 s each on 16 vCPUs (AMD EPYC, Intel Xeon)."]}